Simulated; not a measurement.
{"formula": "Sc2Pt3AuSi4", "space_group": "P-4m2", "property": "optical response and colour of a metal", "method": {"name": "r²SCAN", "program": "dft", "known_error": "In our tests on 21 metals, its reflectance near 633 nm missed the measured one by 4 percentage points in the median, but by 19 to 28 in copper, TiN and AuAl₂, and in an earlier test by 38 in VN."}, "notes": ["The spectrum is that of independent particles, without local fields or spin–orbit coupling. The free electrons' damping isn't calculated, but taken as 0.1 eV. The transitions between bands are smeared by 0.1 eV, and their lifetimes, which would smooth peaks and dips, are left out.", "A reflectance is a flat surface's at normal incidence, and the colour is that of its mirror reflection in daylight. They and ε are means over polarisations. The film is free-standing and has that mean ε, and the sunlight is AM1.5G. The sphere is far smaller than the wavelength, and a value for a range is a mean over photon energy. The dip is the lowest clear local minimum from 390 to 750 nm, and its place is only rough.", "The lowest plasmon is taken as the first energy at which ε₁ rises through zero with an ε₂ under 2, or under 5 if that zero is sharp. The strongest peak of energy loss can lie far higher. Over 8 eV ε₁ often grazes zero, so the plasmon can be many eV wide, and another zero could have counted. Its energy hasn't been tested against measurement."], "structure": {"cell": {"a": 4.075, "c": 10.017}, "sites": [["Sc", "2g", 0, 0.5, 0.2501], ["Pt", "1a", 0, 0, 0], ["Pt", "2g", 0, 0.5, 0.6266], ["Au", "1b", 0.5, 0.5, 0], ["Si", "1c", 0.5, 0.5, 0.5], ["Si", "1d", 0, 0, 0.5], ["Si", "2g", 0, 0.5, 0.8579]], "relaxed_in": "r²SCAN", "starting_structure": "a calculated one from the Alexandria database"}, "values": {"unscreened_plasma_energy_of_free_electrons_eV": 5.03, "least_unscreened_plasma_energy_over_polarisations_eV": 4.14, "polarisation_of_plasmon_and_onset": "across c", "lowest_plasmon_eV": 18.75, "interband_onset_eV": null, "reflectance_percent": {"450 nm": 46, "550 nm": 45, "633 nm": 44, "650 nm": 44}, "permittivity_at_633_nm": {"ε1": 2.8, "ε2": 14}, "dip_in_reflectance": {"wavelength_nm": 650, "reflectance_percent": 44}, "interband_ε2": {"0.5 eV": 39, "0.75 eV": 25, "1 eV": 19, "1.25 eV": 20, "1.5 eV": 16, "2 eV": 14, "3 eV": 14, "5 eV": 6.9}, "colour_CIELAB": {"L*": 73, "a*": 0, "b*": -1, "C*": 1}, "sunlight_absorbed_by_an_opaque_piece_percent": 45, "daylight_through_a_10_nm_film_percent": 30, "width_of_hyperbolic_range_eV": 0.0, "absorption_of_a_small_sphere_in_water_um2_per_um3": {"400 to 700 nm": 15, "700 to 1350 nm": 8.2}, "mean_interband_ε2_from_800_to_2500_nm": 22}, "ground_state": {"method": "r²SCAN", "program": "dft", "energy_above_hull_meV_per_atom": 50, "magnetic_order": "none"}, "notes_on_the_results": {"notes": ["The free electrons' plasma energy is 5.03 eV (5.4 across c and 4.1 along c). The plasmon is given for light polarised across c, where the crystal conducts best. That polarisation's ε₁ first rises through zero at 1.68 eV, but with an ε₂ of 11 that is too damped to count as a plasmon. The lowest zero that is sharp, or has little loss, is the plasmon at 18.75 eV.", "For light polarised across c, the ε₂ of the transitions between bands is already over 1 at 0.3 eV, the lowest energy that is looked at, so no onset is given. A clear window, in which it stays under 1 just above the plasmon, is looked for only where the plasmon lies under 5 eV.", "At 633 nm, by axis, ε is 4.9 + 11i across c and −1.4 + 19i along c. Depending on the polarisation, it reflects 39% across c and 54% along c, a contrast of 15 points.", "The absorption of a small sphere of it in water has no strong, clear peak between 0.5 and 5 eV, but rises to 62 μm² per μm³ by 5 eV. The sphere's plasmon needs ε₁ near −3.5 and a small ε₂.", "From 4.37 eV to 5.28 eV, ε₁ is negative for one polarisation and positive for another, and that is the widest of several such stretches. But to count as hyperbolic it has to be larger in size than ε₂ in both, and no such range is 0.05 eV wide. Within that stretch it comes nearest at 4.80 eV, where ε is 1.2 + 7.1i across c and −2.0 + 6.5i along c."]}, "run_times": {"this_property": ["r²SCAN single point with independent-particle optics (10 atoms, 384 k-points, 192-point k-mesh for the optics, 133 bands, k·p interpolation between the k-points): 88 s on 4 vCPUs (AMD EPYC)."]}}